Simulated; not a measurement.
{"formula": "NaCeTi2O6", "space_group": "Pmn2_1", "property": "electric field gradients and quadrupole couplings", "method": {"name": "r²SCAN+U (U = 1 eV on Ce and 1.4 eV on Ti)", "program": "dft", "known_error": "In our tests on 74 crystals, none a known magnet or with a U, 83 quadrupole couplings lay typically 10% from the measured ones, but small ones can be far off, and in four salts with nearly degenerate d orbitals Fe's Mössbauer splittings were mostly 1.6 to 3 times too large."}, "notes": ["The gradients are for atoms at rest. Vzz is the tensor's principal value of largest size. A coupling is the size of eQVzz/h, for the isotope's tabulated quadrupole moment Q (Stone, IAEA, INDC(NDS)-0833, 2021). A site's number counts its element's sites in the structure's order.", "Spin–orbit coupling is left out, which can move the gradients at and beside Ce. In our tests it moved some heavy elements' by next to nothing, and Bi's in Bi₂Se₃ by over half.", "The gradients are those of the magnetic state, whose order, uneven filling of the orbitals or slight distortion can give a site a gradient or an asymmetry that the structure's symmetry forbids. Where it makes a site's atoms differ, the largest is given. An NQR line leaves out the hyperfine field of that order, which would split it.", "The remaining notes are on the crystal's structure and ground state.", "In our tests on UO₂, CeO₂ and CeF₃, the gap in r²SCAN+U was about 1 to 3 eV too narrow (against the measured gaps in Chen and Kaltsoyannis, J. Phys. Chem. C 126, 11426, 2022; Lukens et al., Chemical Science, 2023; and Itoh et al., Journal of Luminescence, 2009).", "r²SCAN+U can choose the wrong magnetic order, or give one to a crystal that really has none."], "caution": "Some of these results are doubtful; see the notes after them.", "values": {"sites": {"Na": {"Vzz_1e21_V_per_m2": -0.61, "asymmetry": 0.51, "Vzz_axis": "at 35° to its shortest bond (to O)", "isotope": "23Na", "quadrupole_coupling_size_MHz": 1.53, "highest_NQR_line_MHz": 0.8}, "Ce": {"Vzz_1e21_V_per_m2": null}, "Ti": {"Vzz_1e21_V_per_m2": -0.41, "asymmetry": 0.72, "isotope": "49Ti", "quadrupole_coupling_size_MHz": 2.44, "highest_NQR_line_MHz": 0.494}, "O1": {"Vzz_1e21_V_per_m2": -3.03, "asymmetry": 0.15, "isotope": "17O", "quadrupole_coupling_size_MHz": 1.88, "highest_NQR_line_MHz": 0.561}, "O2": {"Vzz_1e21_V_per_m2": -2.39, "asymmetry": 0.63, "isotope": "17O", "quadrupole_coupling_size_MHz": 1.48, "highest_NQR_line_MHz": 0.417}, "O3": {"Vzz_1e21_V_per_m2": -2.12, "asymmetry": 0.89, "isotope": "17O", "quadrupole_coupling_size_MHz": 1.31, "highest_NQR_line_MHz": 0.353}, "O4": {"Vzz_1e21_V_per_m2": -3.22, "asymmetry": 0.1, "isotope": "17O", "quadrupole_coupling_size_MHz": 2.0, "highest_NQR_line_MHz": 0.597}}}, "structure": {"cell": {"a": 7.694, "b": 5.466, "c": 5.424}, "sites": [["Na", "2a", 0, 0.2249, 0], ["Ce", "2a", 0, 0.7168, 0.4895], ["Ti", "4b", 0.2487, 0.2459, 0.4937], ["O", "2a", 0, 0.261, 0.5623], ["O", "2a", 0, 0.7629, 0.9279], ["O", "4b", 0.2142, 0.9646, 0.283], ["O", "4b", 0.2161, 0.4691, 0.2176]], "relaxed_in": "r²SCAN+U (U = 1 eV on Ce and 1.4 eV on Ti)", "starting_structure": "a guess, made by putting other elements into another crystal's structure, and relaxing or resizing it with learned potentials"}, "ground_state": {"method": "r²SCAN+U", "program": "dft", "energy_above_hull_meV_per_atom": 0, "magnetic_order": "antiferromagnetic", "kind_of_order_is_decided_in_this_method": false}, "notes_on_the_results": {"notes": ["In 10²¹ V/m², Vzz comes out as −9.58 (asymmetry 0.69) at Ce. That isn't given as a value, since the f shell may be partly filled, and this calculation can't be relied on for which of its orbitals are filled.", "Where the asymmetry is near 1, Vzz's sign and axis say little.", "The remaining notes are on the crystal's structure and ground state.", "The magnetic order is undecided, since the lowest states are too close to rank with confidence.", "The gap depends on the order: in r²SCAN+U and on the same k-points, another state, with a net moment of 1.0 μB per formula unit, has a gap that is 0.11 eV narrower.", "The electrons with a U may settle in several states, and this is the lowest that a search found in this cell."]}, "run_times": {"this_property": ["r²SCAN+U single point with electric field gradients (20 atoms, 200 k-points, spin-polarised): 67 s on 16 vCPUs (Intel Xeon)."]}}